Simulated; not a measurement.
{"formula": "Y3Ni2Ru", "space_group": "P4/mmm", "property": "Bader charges", "method": {"name": "r²SCAN, with Bader's analysis of the density", "program": "our DFT code", "known_error": "In our tests on over 100 crystals, our DFT code's and VASP's mean charges of an element differed by 0.01 e in the median, and by about 0.3 e at most, in perchlorates, where our DFT code's match a calculation with all the electrons."}, "notes": ["A Bader charge is not an oxidation state: in a salt it's usually smaller, and in an alloy it also counts how the atoms share the space.", "Our own script averages the atoms' charges, and gives any maximum of the density on a bond between two like atoms of a non-metal or metalloid to those atoms.", "Electrons between the atoms, as in an electride, count as an atom's unless the density has a maximum there."], "values": {"mean_charges_e": {"Y": 1.5, "Ni": -1.4, "Ru": -1.69}, "mean_basin_volumes_Å3": {"Y": 15.2, "Ni": 22.3, "Ru": 25.3}}, "structure": {"cell": {"a": 3.377, "c": 10.133}, "sites": [["Y", "1a", 0, 0, 0], ["Y", "2g", 0, 0, 0.3343], ["Ni", "2h", 0.5, 0.5, 0.1638], ["Ru", "1d", 0.5, 0.5, 0.5]], "relaxed_in": "r²SCAN", "starting_structure": "a calculated one from the Alexandria database"}, "ground_state": {"method": "r²SCAN", "program": "our DFT code", "energy_above_hull_meV_per_atom": 21, "magnetic_order": "none"}, "run_times": {"this_property": ["Our DFT code, r²SCAN single point with Bader charges (6 atoms, 768 k-points): 16 s on 4 vCPUs (AMD EPYC)."]}}